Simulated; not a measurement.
{"material": "amorphous Ni₆₁Al₂₅Nb₉Ta₅", "nominal_atomic_percent": {"Al": 25.0, "Nb": 9.0, "Ni": 61.0, "Ta": 5.0}, "how_its_cells_were_made": "The learned potential PET-MAD-S 1.6 cooled 6 melts of about 100 atoms (starting temperature 2000 to 2300 K) at 22 to 25 K/ps, with its pressure corrected to DFT's, to 45% of their starting temperature, and then to 300 K in a few ps. VASP, in r²SCAN at one k-point, without spin, then relaxed each glass's atoms and volume at 0 K. So fast a quench leaves more disorder than a real glass has, and the composition may really crystallise or unmix.", "cell": "Number 1 of 6. One cell's values scatter about the glass's.", "atoms_in_the_cell": {"Al": 24, "Nb": 9, "Ni": 59, "Ta": 5}, "structure": {"method": "A learned potential's quench, relaxed in r²SCAN by VASP.", "cubic_cell_side_angstrom": 10.66, "positions_angstrom": {"Al": [[4.03, 5.45, 7.19], [7.14, 3.48, 5.77], [10.16, 2.37, 1.59], [1.99, 5.69, 0.08], [7.55, 2.83, 3.07], [8.38, 1.38, 10.36], [3.54, 2.69, 7.65], [0.86, 7.29, 4.64], [10.52, 0.46, 6.03], [2.26, 8.37, 0.62], [6.66, 9.05, 9.31], [6.07, 7.41, 3.1], [6.81, 6.26, 6.19], [9.05, 8.86, 2.48], [3.67, 0.01, 0.37], [8.19, 0.02, 4.31], [3.12, 3.76, 3.94], [9.44, 7.33, 6.33], [0.81, 10.56, 9.12], [5.33, 0.81, 2.44], [8.55, 7.23, 10.21], [3.66, 9.38, 6.25], [2.26, 7.25, 6.98], [4.06, 4.38, 9.82]], "Nb": [[8.66, 4.37, 0.38], [5.94, 6.36, 9.31], [3.54, 1.02, 4.69], [5.83, 4.9, 1.42], [1.77, 2.73, 10.44], [0.48, 7.56, 9.09], [3.3, 8.13, 3.57], [10.16, 3.23, 6.74], [6.37, 9.81, 6.37]], "Ni": [[6.43, 7.78, 0.69], [4.63, 2.94, 5.61], [10.1, 2.91, 9.56], [4.13, 6.65, 0.89], [9.35, 9.27, 8.92], [4.36, 5.79, 3.21], [4.86, 10.34, 8.36], [7.88, 2.74, 8.22], [4.63, 9.0, 1.74], [5.22, 3.15, 3.13], [1.23, 2.06, 4.95], [2.24, 0.49, 6.84], [8.01, 6.47, 1.86], [8.23, 9.67, 0.36], [1.87, 2.26, 2.44], [6.86, 9.61, 2.43], [0.63, 8.97, 6.96], [8.16, 1.36, 6.26], [1.21, 2.21, 8.01], [0.41, 5.64, 6.66], [3.28, 6.76, 9.11], [2.13, 3.87, 6.2], [6.63, 4.11, 9.84], [4.47, 8.59, 10.05], [5.79, 4.03, 7.68], [2.69, 9.12, 8.53], [9.48, 2.4, 4.32], [6.08, 0.03, 0.27], [0.93, 8.71, 2.66], [10.51, 5.29, 9.66], [9.98, 9.1, 4.69], [5.03, 7.94, 7.68], [3.25, 4.32, 1.57], [3.0, 1.0, 9.15], [10.52, 9.05, 0.39], [1.91, 4.7, 8.47], [5.23, 9.69, 4.17], [7.7, 7.61, 7.86], [6.25, 1.36, 4.61], [6.62, 2.42, 1.01], [5.15, 5.02, 5.19], [8.99, 4.99, 5.36], [2.72, 5.93, 5.07], [1.31, 0.34, 0.88], [0.66, 4.35, 1.5], [4.16, 2.29, 0.86], [7.56, 8.3, 4.72], [4.89, 7.44, 5.31], [9.62, 1.01, 8.16], [5.81, 1.55, 7.02], [9.33, 6.75, 3.83], [8.54, 0.76, 2.08], [7.05, 5.23, 3.77], [7.39, 0.35, 8.42], [2.03, 6.22, 2.58], [2.89, 10.47, 2.67], [1.69, 9.76, 4.84], [9.17, 4.55, 2.8], [8.72, 9.64, 6.71]], "Ta": [[10.49, 6.68, 1.51], [5.57, 1.93, 9.42], [8.54, 5.14, 8.1], [0.54, 4.48, 4.08], [0.31, 0.4, 3.22]]}}, "density": {"method": "The volume that VASP's r²SCAN gave after the learned potential's quench.", "known_error": "Against 31 measured amorphous metals it was 3% high on average, and its root-mean-square error in a change was 9%.", "g_per_cm3": 8.02}, "resistivity": {"method": "Calculated by the Kubo–Greenwood formula, in r²SCAN without spin, by our plane-wave PAW DFT code, at 500 eV on a shifted 3×3×3 mesh. The formula's delta function is broadened to a half-width of 0.1 eV at 1/e of its height. The conductivity is averaged over the axes. The structure is VASP's relaxed one, with no thermal motion, so the temperature enters only by the Fermi function. Spin–orbit coupling, localisation beyond the cell, and a real sample's impurities, voids and surfaces are left out.", "known_error": "It narrowly missed our bar on 93 measured amorphous metals with under 40% of Mn, Fe and Co. It was about 10% low on average, and the root-mean-square error of the logarithm was 26% (32% among films), against 53% for one constant. By a split made afterwards, the 71 that are based on transition metals give 21% against 28%, with 83% of clearly different pairs in the right order, where our bar is 85%. All ten that measure over 300 µΩ cm came out at 0.4 to 0.7 of that. Only one of the 93 held nitrogen, and none was a boride or phosphide of an early transition metal.", "at_300_k_microohm_cm": 163.0, "at_other_broadenings_microohm_cm": {"0.05 eV": 163.0, "0.2 eV": 159.0, "0.4 eV": 159.0}, "notes_on_the_results": {"cautions": ["Among the checked alloys that were calculated at 100 to 200 µΩ cm, one constant did as well as this method (22%), so a small difference from another such alloy may not be real."]}}, "density_of_states": {"method": "Our sums over the same levels, in r²SCAN without spin, by our plane-wave PAW DFT code, each broadened by exp(−x²/s²) with s = 0.15 eV, and counting both spins.", "known_error": "It wasn't checked against measurements. A measured Sommerfeld coefficient is larger than the bare one, by the electrons' coupling to vibrations and spins.", "at_the_fermi_level_per_ev_and_atom": 0.64}, "run_times": ["r²SCAN ground state and Kubo–Greenwood sums in our DFT code (97 atoms): 206 s on 16 vCPUs (AMD EPYC)."]}